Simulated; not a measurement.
{"formula": "CsTlPb", "space_group": "Cm", "property": "optical response and colour of a metal", "method": {"name": "r²SCAN", "program": "dft", "known_error": "In our tests on 21 metals, its reflectance near 633 nm missed the measured one by 4 percentage points in the median, but by 19 to 28 in copper, TiN and AuAl₂, and in an earlier test by 38 in VN."}, "notes": ["The spectrum is that of independent particles, without local fields or spin–orbit coupling. The free electrons' damping isn't calculated, but taken as 0.1 eV. The transitions between bands are smeared by 0.1 eV, and their lifetimes, which would smooth peaks and dips, are left out.", "A reflectance is a flat surface's at normal incidence, and the colour is that of its mirror reflection in daylight. They and ε are means over polarisations. The film is free-standing and has that mean ε, and the sunlight is AM1.5G. The sphere is far smaller than the wavelength, and a value for a range is a mean over photon energy. The dip is the lowest clear local minimum from 390 to 750 nm, and its place is only rough.", "The lowest plasmon is taken as the first energy at which ε₁ rises through zero with an ε₂ under 2, or under 5 if that zero is sharp. The strongest peak of energy loss can lie far higher."], "caution": "Some of these results are doubtful; see the notes after them.", "values": {"unscreened_plasma_energy_of_free_electrons_eV": 2.89, "least_unscreened_plasma_energy_over_polarisations_eV": 0.5, "polarisation_of_plasmon_and_onset": "in the direction in which the crystal conducts best", "lowest_plasmon_eV": 7.58, "interband_onset_eV": null, "reflectance_percent": {"450 nm": 43, "550 nm": 46, "633 nm": 45, "650 nm": 44}, "permittivity_at_633_nm": {"ε1": 7.6, "ε2": 11}, "dip_in_reflectance": {"wavelength_nm": 740, "reflectance_percent": 40}, "interband_ε2": {"0.5 eV": 0.18, "0.75 eV": 1.7, "1 eV": 6.9, "1.25 eV": 7.8, "1.5 eV": 7.3, "2 eV": 11, "3 eV": 13, "5 eV": 2.9}, "colour_CIELAB": {"L*": 73, "a*": 0, "b*": 3, "C*": 3}, "sunlight_absorbed_by_an_opaque_piece_percent": 56, "daylight_through_a_10_nm_film_percent": 37, "width_of_hyperbolic_range_eV": 0.52, "absorption_of_a_small_sphere_in_water_um2_per_um3": {"400 to 700 nm": 16, "700 to 1350 nm": 4.4}, "mean_interband_ε2_from_800_to_2500_nm": 5.2}, "structure": {"cell": {"a": 16.457, "b": 4.541, "c": 8.268, "beta": 119.56}, "sites": [["Cs", "2a", 0, 0, 0], ["Cs", "2a", 0.3255, 0, 0.3249], ["Tl", "2a", 0.0468, 0, 0.5471], ["Tl", "2a", 0.6624, 0, 0.4569], ["Pb", "2a", 0.2725, 0, 0.7727], ["Pb", "2a", 0.6667, 0, 0.8589]], "relaxed_in": "r²SCAN", "starting_structure": "a calculated one from the Open Quantum Materials Database"}, "ground_state": {"method": "r²SCAN", "program": "dft", "energy_above_hull_meV_per_atom": 10, "magnetic_order": "none"}, "notes_on_the_results": {"notes": ["The free electrons' plasma energy is 2.89 eV (4.9 along b, 0.9 at 9° from c and 0.5 nearly perpendicular to the bc plane). The plasmon is given for light polarised in the direction in which the crystal conducts best. That polarisation's ε₁ first rises through zero at 1.68 eV, but with an ε₂ of 13 that is too damped to count as a plasmon. The lowest zero that is sharp, or has little loss, is the plasmon at 7.58 eV.", "Up to 8 eV, the mean ε₂ of the transitions between bands has a local peak of 13 at 3.0 eV. For light polarised in the direction in which the crystal conducts best, the ε₂ of the transitions between bands is already over 1 at 0.3 eV, the lowest energy that is looked at, so no onset is given. A clear window, in which it stays under 1 just above the plasmon, is looked for only where the plasmon lies under 5 eV.", "At 633 nm, by axis, ε is −5.8 + 16i along b, 12 + 8.2i perpendicular to the bc plane and 17 + 7.7i along c. Depending on the polarisation, the reflectance runs from 36 to 58%, a contrast of 22 points.", "Between 0.5 and 5 eV, a small sphere of it in water absorbs with its most prominent peak at 4.84 eV, where its cross-section for each volume is 187 μm² per μm³ and ε is −2.9 + 1.8i for the polarisation that absorbs most. The sphere's plasmon needs ε₁ near −3.5 and a small ε₂.", "From 0.3 eV, the lowest energy that is looked at, to 0.82 eV the crystal is hyperbolic: ε₁ is negative for one polarisation and positive for another, and in both larger in size than ε₂. The loss matters least at 0.56 eV, where ε is −58 + 13i along b and 10 + 0.15i at 41° from a. Its upper end is set by the negative ε₁, and just beyond it ε is −11 + 12i along b.", "Its free electrons move almost only along one direction. Such a metal often opens a gap by a Peierls distortion, which needs a larger cell or less symmetry than the relaxation allows."]}, "run_times": {"this_property": ["r²SCAN single point with independent-particle optics (6 atoms, 240 k-points, 107 bands, k·p interpolation between the k-points): 2.6 min on 4 vCPUs (Intel Xeon)."]}}